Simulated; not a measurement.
{"material": "amorphous Si₀.₉Hf₀.₁O₁.₄₅N₀.₃₆ on 4H-SiC", "family": "amorphous insulators on GaN and silicon carbide", "design": {"channel": "4H-SiC", "host": "Si", "guest": "Hf", "share": 0.1, "nitrogen": 0.2}, "what": "one periodic stack of amorphous Si₀.₉Hf₀.₁O₁.₄₅N₀.₃₆ and 4H-SiC(0001), with two interfaces", "formula": "Hf4C120H24N16O66Si155", "method": "Quenched from the melt with the learned potential PET-MAD, and partly relaxed in r²SCAN with the channel's inner planes held. The barriers use this stack's line-up, HSE06 edges for the channel, and dielectric-dependent PBE0 edges for the vibrating glass. The channel is two mirrored halves, whose backs are capped with hydrogen and face each other across a gap.", "check_against_measurements": {"summary": "Barriers for holes were compared with 18 photoemission values from three groups, mostly of simple oxides on GaN. A change of insulator within one group's values was 0.63 eV off, against 1.03 eV for predicting no change, but among the metal oxides alone it was hardly better than predicting no change. Barriers for electrons failed the same check (1.6 eV off, no better than no change), and oxynitrides, the interface's own dipole and the other properties are unchecked.", "properties": {"barrier for holes": {"bar": "missed, with an error in a change of 0.63 eV, where 0.5 was allowed and predicting no change gives 1.03", "least_change_taken_as_resolved": "0.65 eV"}}, "failed": {"barrier for electrons": "an error in a change of 1.63 eV, against a bar of 0.50 and 1.60 for predicting no change"}}, "known_limit": "Against 12 measured cases on GaN and SiC, ten of this method's conduction edges were within about 0.8 eV, as often high as low. MgO's was about 3 eV too low, and that of an oxide of Al and Ti 1.5 eV too high. So a change in the barrier for electrons between insulators was no better than predicting none.", "caveats": ["By our own rule, a cell is partly crystallised if its cations' strongest Bragg peak is over half a perfect crystal's. Glassy ones have 0.15 to 0.4 of it, and some lie between.", "The hybrid's gaps of these glasses can miss those of real films by about 2 eV either way. Silica's is 9.9 eV against a measured 8.9 (Afanas'ev and Stesmans, 2000), and MgO's barriers on GaN are 2.3 eV for holes and 0.1 for electrons, against a measured 1.2 and 2.8 (Supardan and colleagues, 2019)."], "against_photoemission": "This very pair wasn't compared. In the check's SiO₂ on 4H-SiC, the insulator's conduction edge over the channel's valence edge is 0.13 eV above one group's measured value, and the barrier for holes is 0.88 eV above one group's measured value. Nitrogen moves the valence edge, and this design may miss by another amount.", "quench_ps": 13.8, "partly_crystallised": false, "strongest_bragg_peak_of_the_cations": 0.186, "barriers_ev": {"electrons": 3.953, "holes": 0.496}, "r2scan_gap_at_one_k_point_ev": 0.123, "largest_force_left_ev_angstrom": 0.13, "structure_from_learned_potential": {"lattice_angstrom": [[9.228, 5.328, 0.0], [-9.228, 5.328, 0.0], [0.0, 0.0, 46.561]], "sites_fractional": [["Si", 0.9962, 0.5063, 0.5887], ["Si", 0.1678, 0.8344, 0.5892], ["Si", 1.0, 0.0038, 0.5878], ["Si", 0.1625, 0.3364, 0.5899], ["Si", 0.3397, 0.6755, 0.5912], ["Si", 0.329, 0.1705, 0.5901], ["Si", 0.4996, 0.5007, 0.5814], ["Si", 0.6662, 0.8414, 0.5876], ["Si", 0.4983, 0.0134, 0.5913], ["Si", 0.6689, 0.3412, 0.5868], ["Si", 0.8344, 0.6695, 0.5878], ["Si", 0.8337, 0.1696, 0.5876], ["C", 0.1699, 0.6682, 0.5761], ["C", 0.3312, 0.003, 0.5757], ["C", 0.1645, 0.1723, 0.5755], ["C", 0.3327, 0.5041, 0.5769], ["C", 0.4997, 0.8424, 0.5767], ["C", 0.4993, 0.3351, 0.5738], ["C", 0.6657, 0.6718, 0.5754], ["C", 0.8331, 0.0038, 0.5739], ["C", 0.6674, 0.1711, 0.5758], ["C", 0.8339, 0.5055, 0.5733], ["C", 0.0018, 0.837, 0.5755], ["C", 0.9977, 0.3379, 0.5755], ["Si", 0.1677, 0.6672, 0.535], ["Si", 0.3327, 1.0, 0.5351], ["Si", 0.1661, 0.1673, 0.5349], ["Si", 0.3323, 0.5006, 0.5344], ["Si", 0.4992, 0.8357, 0.5352], ["Si", 0.4996, 0.333, 0.5335], ["Si", 0.667, 0.6678, 0.5338], ["Si", 0.8334, 0.0011, 0.5339], ["Si", 0.6666, 0.1667, 0.5347], ["Si", 0.834, 0.5009, 0.5338], ["Si", 0.0012, 0.8342, 0.5346], ["Si", 0.999, 0.3337, 0.5346], ["C", 0.1667, 0.5, 0.5211], ["C", 0.3333, 0.8333, 0.5211], ["C", 0.1667, 1.0, 0.5211], ["C", 0.3333, 0.3333, 0.5211], ["C", 0.5, 0.6667, 0.5211], ["C", 0.5, 0.1667, 0.5211], ["C", 0.6667, 0.5, 0.5211], ["C", 0.8333, 0.8333, 0.5211], ["C", 0.6667, 1.0, 0.5211], ["C", 0.8333, 0.3333, 0.5211], ["C", 0.0, 0.6667, 0.5211], ["C", 0.0, 0.1667, 0.5211], ["Si", 0.1667, 0.5, 0.4804], ["Si", 0.3333, 0.8333, 0.4804], ["Si", 0.1667, 1.0, 0.4804], ["Si", 0.3333, 0.3333, 0.4804], ["Si", 0.5, 0.6667, 0.4804], ["Si", 0.5, 0.1667, 0.4804], ["Si", 0.6667, 0.5, 0.4804], ["Si", 0.8333, 0.8333, 0.4804], ["Si", 0.6667, 1.0, 0.4804], ["Si", 0.8333, 0.3333, 0.4804], ["Si", 0.0, 0.6667, 0.4804], ["Si", 0.0, 0.1667, 0.4804], ["C", 0.1667, 0.6667, 0.4669], ["C", 0.3333, 0.0, 0.4669], ["C", 0.1667, 0.1667, 0.4669], ["C", 0.3333, 0.5, 0.4669], ["C", 0.5, 0.8333, 0.4669], ["C", 0.5, 0.3333, 0.4669], ["C", 0.6667, 0.6667, 0.4669], ["C", 0.8333, 0.0, 0.4669], ["C", 0.6667, 0.1667, 0.4669], ["C", 0.8333, 0.5, 0.4669], ["C", 0.0, 0.8333, 0.4669], ["C", 0.0, 0.3333, 0.4669], ["Si", 0.1667, 0.6667, 0.4263], ["Si", 0.3333, 0.0, 0.4263], ["Si", 0.1667, 0.1667, 0.4263], ["Si", 0.3333, 0.5, 0.4263], ["Si", 0.5, 0.8333, 0.4263], ["Si", 0.5, 0.3333, 0.4263], ["Si", 0.6667, 0.6667, 0.4263], ["Si", 0.8333, 0.0, 0.4263], ["Si", 0.6667, 0.1667, 0.4263], ["Si", 0.8333, 0.5, 0.4263], ["Si", 0.0, 0.8333, 0.4263], ["Si", 0.0, 0.3333, 0.4263], ["C", 1.0, 0.5, 0.4129], ["C", 0.1667, 0.8333, 0.4129], ["C", 0.0, 0.0, 0.4129], ["C", 0.1667, 0.3333, 0.4129], ["C", 0.3333, 0.6667, 0.4129], ["C", 0.3333, 0.1667, 0.4129], ["C", 0.5, 0.5, 0.4129], ["C", 0.6667, 0.8333, 0.4129], ["C", 0.5, 1.0, 0.4129], ["C", 0.6667, 0.3333, 0.4129], ["C", 0.8333, 0.6667, 0.4129], ["C", 0.8333, 0.1667, 0.4129], ["Si", 1.0, 0.5, 0.3723], ["Si", 0.1667, 0.8333, 0.3723], ["Si", 0.0, 0.0, 0.3723], ["Si", 0.1667, 0.3333, 0.3723], ["Si", 0.3333, 0.6667, 0.3723], ["Si", 0.3333, 0.1667, 0.3723], ["Si", 0.5, 0.5, 0.3723], ["Si", 0.6667, 0.8333, 0.3723], ["Si", 0.5, 1.0, 0.3723], ["Si", 0.6667, 0.3333, 0.3723], ["Si", 0.8333, 0.6667, 0.3723], ["Si", 0.8333, 0.1667, 0.3723], ["C", 0.1667, 0.6667, 0.3587], ["C", 0.3333, 0.0, 0.3587], ["C", 0.1667, 0.1667, 0.3587], ["C", 0.3333, 0.5, 0.3587], ["C", 0.5, 0.8333, 0.3587], ["C", 0.5, 0.3333, 0.3587], ["C", 0.6667, 0.6667, 0.3587], ["C", 0.8333, 0.0, 0.3587], ["C", 0.6667, 0.1667, 0.3587], ["C", 0.8333, 0.5, 0.3587], ["C", 0.0, 0.8333, 0.3587], ["C", 0.0, 0.3333, 0.3587], ["H", 0.1667, 0.6667, 0.3357], ["H", 0.3333, 0.0, 0.3357], ["H", 0.1667, 0.1667, 0.3357], ["H", 0.3333, 0.5, 0.3357], ["H", 0.5, 0.8333, 0.3357], ["H", 0.5, 0.3333, 0.3357], ["H", 0.6667, 0.6667, 0.3357], ["H", 0.8333, 0.0, 0.3357], ["H", 0.6667, 0.1667, 0.3357], ["H", 0.8333, 0.5, 0.3357], ["H", 0.0, 0.8333, 0.3357], ["H", 0.0, 0.3333, 0.3357], ["Si", 0.0012, 0.502, 0.0074], ["Si", 0.169, 0.8372, 0.9982], ["Si", 0.0073, 0.0086, 0.9982], ["Si", 0.1691, 0.3398, 0.0014], ["Si", 0.3368, 0.669, 0.0017], ["Si", 0.3341, 0.1723, 0.9966], ["Si", 0.4946, 0.5004, 0.0002], ["Si", 0.6727, 0.8287, 0.9972], ["Si", 0.4981, 0.9951, 0.9993], ["Si", 0.6617, 0.3324, 0.004], ["Si", 0.8423, 0.6693, 0.0007], ["Si", 0.8273, 0.1706, 0.9981], ["C", 0.1679, 0.6701, 0.0138], ["C", 0.3348, 0.0034, 0.0121], ["C", 0.1695, 0.1721, 0.0131], ["C", 0.3339, 0.5035, 0.0153], ["C", 0.5061, 0.8338, 0.0132], ["C", 0.4962, 0.3354, 0.0136], ["C", 0.669, 0.6634, 0.0124], ["C", 0.8348, 0.004, 0.0102], ["C", 0.6628, 0.1639, 0.0137], ["C", 0.8336, 0.4995, 0.015], ["C", 0.0044, 0.8402, 0.0129], ["C", 0.997, 0.332, 0.0133], ["Si", 0.1673, 0.6681, 0.055], ["Si", 0.3334, 0.0012, 0.0532], ["Si", 0.1677, 0.1671, 0.0537], ["Si", 0.3341, 0.5007, 0.055], ["Si", 0.502, 0.8336, 0.0538], ["Si", 0.4979, 0.3331, 0.0542], ["Si", 0.6668, 0.6663, 0.0536], ["Si", 0.8332, 0.0006, 0.0528], ["Si", 0.6653, 0.1647, 0.0543], ["Si", 0.8333, 0.5003, 0.0556], ["Si", 0.0016, 0.8358, 0.0537], ["Si", 0.999, 0.332, 0.0548], ["C", 0.1667, 0.5, 0.0675], ["C", 0.3333, 0.8333, 0.0675], ["C", 0.1667, 1.0, 0.0675], ["C", 0.3333, 0.3333, 0.0675], ["C", 0.5, 0.6667, 0.0675], ["C", 0.5, 0.1667, 0.0675], ["C", 0.6667, 0.5, 0.0675], ["C", 0.8333, 0.8333, 0.0675], ["C", 0.6667, 1.0, 0.0675], ["C", 0.8333, 0.3333, 0.0675], ["C", 0.0, 0.6667, 0.0675], ["C", 0.0, 0.1667, 0.0675], ["Si", 0.1667, 0.5, 0.1082], ["Si", 0.3333, 0.8333, 0.1082], ["Si", 0.1667, 1.0, 0.1082], ["Si", 0.3333, 0.3333, 0.1082], ["Si", 0.5, 0.6667, 0.1082], ["Si", 0.5, 0.1667, 0.1082], ["Si", 0.6667, 0.5, 0.1082], ["Si", 0.8333, 0.8333, 0.1082], ["Si", 0.6667, 1.0, 0.1082], ["Si", 0.8333, 0.3333, 0.1082], ["Si", 0.0, 0.6667, 0.1082], ["Si", 0.0, 0.1667, 0.1082], ["C", 0.1667, 0.6667, 0.1217], ["C", 0.3333, 0.0, 0.1217], ["C", 0.1667, 0.1667, 0.1217], ["C", 0.3333, 0.5, 0.1217], ["C", 0.5, 0.8333, 0.1217], ["C", 0.5, 0.3333, 0.1217], ["C", 0.6667, 0.6667, 0.1217], ["C", 0.8333, 0.0, 0.1217], ["C", 0.6667, 0.1667, 0.1217], ["C", 0.8333, 0.5, 0.1217], ["C", 0.0, 0.8333, 0.1217], ["C", 0.0, 0.3333, 0.1217], ["Si", 0.1667, 0.6667, 0.1622], ["Si", 0.3333, 0.0, 0.1622], ["Si", 0.1667, 0.1667, 0.1622], ["Si", 0.3333, 0.5, 0.1622], ["Si", 0.5, 0.8333, 0.1622], ["Si", 0.5, 0.3333, 0.1622], ["Si", 0.6667, 0.6667, 0.1622], ["Si", 0.8333, 0.0, 0.1622], ["Si", 0.6667, 0.1667, 0.1622], ["Si", 0.8333, 0.5, 0.1622], ["Si", 0.0, 0.8333, 0.1622], ["Si", 0.0, 0.3333, 0.1622], ["C", 1.0, 0.5, 0.1756], ["C", 0.1667, 0.8333, 0.1756], ["C", 0.0, 0.0, 0.1756], ["C", 0.1667, 0.3333, 0.1756], ["C", 0.3333, 0.6667, 0.1756], ["C", 0.3333, 0.1667, 0.1756], ["C", 0.5, 0.5, 0.1756], ["C", 0.6667, 0.8333, 0.1756], ["C", 0.5, 1.0, 0.1756], ["C", 0.6667, 0.3333, 0.1756], ["C", 0.8333, 0.6667, 0.1756], ["C", 0.8333, 0.1667, 0.1756], ["Si", 1.0, 0.5, 0.2163], ["Si", 0.1667, 0.8333, 0.2163], ["Si", 0.0, 0.0, 0.2163], ["Si", 0.1667, 0.3333, 0.2163], ["Si", 0.3333, 0.6667, 0.2163], ["Si", 0.3333, 0.1667, 0.2163], ["Si", 0.5, 0.5, 0.2163], ["Si", 0.6667, 0.8333, 0.2163], ["Si", 0.5, 1.0, 0.2163], ["Si", 0.6667, 0.3333, 0.2163], ["Si", 0.8333, 0.6667, 0.2163], ["Si", 0.8333, 0.1667, 0.2163], ["C", 0.1667, 0.6667, 0.2298], ["C", 0.3333, 0.0, 0.2298], ["C", 0.1667, 0.1667, 0.2298], ["C", 0.3333, 0.5, 0.2298], ["C", 0.5, 0.8333, 0.2298], ["C", 0.5, 0.3333, 0.2298], ["C", 0.6667, 0.6667, 0.2298], ["C", 0.8333, 0.0, 0.2298], ["C", 0.6667, 0.1667, 0.2298], ["C", 0.8333, 0.5, 0.2298], ["C", 0.0, 0.8333, 0.2298], ["C", 0.0, 0.3333, 0.2298], ["H", 0.1667, 0.6667, 0.2528], ["H", 0.3333, 0.0, 0.2528], ["H", 0.1667, 0.1667, 0.2528], ["H", 0.3333, 0.5, 0.2528], ["H", 0.5, 0.8333, 0.2528], ["H", 0.5, 0.3333, 0.2528], ["H", 0.6667, 0.6667, 0.2528], ["H", 0.8333, 0.0, 0.2528], ["H", 0.6667, 0.1667, 0.2528], ["H", 0.8333, 0.5, 0.2528], ["H", 0.0, 0.8333, 0.2528], ["H", 0.0, 0.3333, 0.2528], ["N", 0.9814, 0.5139, 0.6258], ["O", 0.4248, 0.8024, 0.684], ["O", 0.6508, 0.5461, 0.8055], ["O", 0.6771, 0.8098, 0.828], ["O", 0.8127, 0.199, 0.9632], ["O", 0.1139, 0.3159, 0.7421], ["Si", 0.2159, 0.0105, 0.6925], ["O", 0.6215, 0.2304, 0.9227], ["N", 0.7089, 0.4163, 0.8744], ["O", 0.8794, 0.4511, 0.9383], ["Si", 0.7748, 0.996, 0.8337], ["N", 0.6845, 0.5633, 0.931], ["Si", 0.0147, 0.9536, 0.8261], ["O", 0.1876, 0.0502, 0.818], ["O", 0.683, 0.1849, 0.7653], ["Si", 0.5754, 0.0995, 0.7391], ["Si", 0.3491, 0.6676, 0.6617], ["O", 0.6828, 0.8634, 0.6227], ["Si", 0.097, 0.4499, 0.8603], ["Si", 0.7352, 0.6891, 0.8269], ["Si", 0.1459, 0.8315, 0.927], ["O", 0.5065, 0.4364, 0.7097], ["O", 0.4797, 0.3427, 0.8399], ["O", 0.6535, 0.5878, 0.6677], ["O", 0.7194, 0.0777, 0.812], ["O", 0.6263, 0.2657, 0.7176], ["O", 0.318, 0.9987, 0.6681], ["N", 0.8766, 0.5559, 0.7191], ["O", 0.9809, 0.6892, 0.6691], ["Si", 0.2888, 0.7057, 0.771], ["O", 0.1574, 0.2118, 0.9179], ["N", 0.194, 0.8275, 0.9624], ["N", 0.3345, 0.1829, 0.6249], ["O", 0.165, 0.9852, 0.9188], ["O", 0.4561, 0.4921, 0.9647], ["O", 0.176, 0.5392, 0.8312], ["Si", 0.6772, 0.7267, 0.9312], ["Si", 0.3078, 0.7109, 0.8341], ["Si", 0.2713, 0.7278, 0.8828], ["O", 0.8223, 0.9808, 0.6701], ["N", 0.3337, 0.1907, 0.9598], ["O", 0.9291, 0.0687, 0.7201], ["Si", 0.3466, 0.8205, 0.9496], ["O", 0.3717, 0.7653, 0.8021], ["Si", 0.9935, 0.242, 0.7181], ["O", 0.2002, 0.532, 0.7744], ["O", 0.3963, 0.7435, 0.7432], ["O", 0.2805, 0.4845, 0.9183], ["Si", 0.925, 0.9652, 0.6945], ["Si", 0.8162, 0.3887, 0.71], ["O", 0.3926, 0.5505, 0.6724], ["Si", 0.2525, 0.161, 0.7903], ["O", 0.8724, 0.2879, 0.7241], ["Si", 0.5028, 0.8173, 0.7158], ["O", 0.2372, 0.7951, 0.853], ["N", 0.9143, 0.7749, 0.826], ["Si", 0.8544, 0.5925, 0.9358], ["N", 0.9502, 0.0617, 0.8308], ["Hf", 0.6176, 0.7876, 0.8776], ["O", 0.1723, 0.6063, 0.6644], ["N", 0.2922, 0.8146, 0.9148], ["Si", 0.422, 0.1258, 0.6449], ["Si", 0.5622, 0.4333, 0.8686], ["O", 0.9221, 0.3562, 0.8538], ["Si", 0.8308, 0.9924, 0.6362], ["Si", 0.9671, 0.7209, 0.7058], ["Si", 0.5679, 0.3677, 0.81], ["Si", 0.7491, 0.2889, 0.9458], ["Si", 0.0825, 0.6699, 0.6453], ["N", 0.4058, 0.0198, 0.7436], ["O", 0.6368, 0.6112, 0.8592], ["O", 0.8457, 0.1551, 0.6255], ["O", 0.4993, 0.0454, 0.6261], ["O", 0.8879, 0.6688, 0.9678], ["O", 0.6172, 0.9889, 0.7218], ["O", 0.1769, 0.3732, 0.9672], ["N", 0.4049, 0.7134, 0.8645], ["O", 0.6931, 0.8073, 0.9632], ["O", 0.5273, 0.7076, 0.9181], ["Hf", 0.9995, 0.3518, 0.6504], ["O", 0.4878, 0.9651, 0.9641], ["O", 0.3659, 0.6894, 0.6264], ["O", 0.5307, 0.2662, 0.6679], ["O", 0.989, 0.7068, 0.9166], ["O", 0.8342, 0.3754, 0.6743], ["O", 0.8684, 0.801, 0.7045], ["O", 0.9487, 0.3046, 0.7878], ["O", 0.3238, 0.1668, 0.7078], ["O", 0.4339, 0.2601, 0.7889], ["O", 0.8271, 0.6614, 0.6219], ["O", 0.5802, 0.7191, 0.7106], ["Si", 0.5371, 0.5778, 0.6907], ["O", 0.1243, 0.5661, 0.8856], ["Si", 0.7741, 0.2266, 0.7945], ["Si", 0.1718, 0.1063, 0.9407], ["N", 0.7137, 0.3284, 0.8149], ["O", 0.0537, 0.2985, 0.6859], ["O", 0.1639, 0.8102, 0.6245], ["O", 0.1863, 0.0405, 0.7643], ["O", 0.1949, 0.2785, 0.7904], ["Si", 0.2581, 0.3505, 0.8977], ["Hf", 0.5187, 0.3432, 0.932], ["Hf", 0.7612, 0.5016, 0.651], ["O", 0.0339, 0.0268, 0.9634], ["O", 0.9738, 0.9993, 0.6227], ["O", 0.1859, 0.7768, 0.7668], ["O", 0.7084, 0.9919, 0.8654], ["N", 0.3376, 0.6684, 0.9648], ["N", 0.1371, 0.8655, 0.7159], ["Si", 0.4896, 0.282, 0.7013], ["O", 0.1464, 0.3509, 0.6243], ["N", 0.4282, 0.3687, 0.8946], ["Si", 0.2317, 0.9277, 0.7489], ["O", 0.7853, 0.8282, 0.9066], ["Si", 0.3175, 0.5116, 0.9513], ["Si", 0.781, 0.3709, 0.8492], ["Si", 0.1127, 0.3572, 0.7756], ["O", 0.1665, 0.3508, 0.8701], ["O", 0.6567, 0.3326, 0.9693], ["O", 0.0824, 0.0259, 0.6795], ["O", 0.668, 0.3537, 0.621]]}, "structure_after_r2scan": {"lattice_angstrom": [[9.228, 5.328, 0.0], [-9.228, 5.328, 0.0], [0.0, 0.0, 46.561]], "sites_fractional": [["Si", 0.9953, 0.5018, 0.5887], ["Si", 0.1671, 0.8301, 0.589], ["Si", 0.9996, 0.9997, 0.5878], ["Si", 0.1624, 0.3328, 0.5898], ["Si", 0.3392, 0.6713, 0.5911], ["Si", 0.3276, 0.1645, 0.5903], ["Si", 0.4992, 0.4976, 0.5819], ["Si", 0.6656, 0.8376, 0.5875], ["Si", 0.4968, 0.0076, 0.5909], ["Si", 0.6681, 0.3376, 0.5874], ["Si", 0.8335, 0.6656, 0.5882], ["Si", 0.8333, 0.1654, 0.588], ["C", 0.1693, 0.6645, 0.5758], ["C", 0.3303, 0.9985, 0.5753], ["C", 0.1643, 0.1687, 0.5755], ["C", 0.3325, 0.5012, 0.5765], ["C", 0.499, 0.8383, 0.5765], ["C", 0.498, 0.3316, 0.5743], ["C", 0.6654, 0.6687, 0.5753], ["C", 0.8328, 0.0005, 0.5738], ["C", 0.6669, 0.1676, 0.576], ["C", 0.8327, 0.5018, 0.5734], ["C", 0.0011, 0.8334, 0.5755], ["C", 0.997, 0.334, 0.5755], ["Si", 0.1677, 0.6665, 0.5351], ["Si", 0.3324, 0.9991, 0.5351], ["Si", 0.166, 0.1666, 0.535], ["Si", 0.3324, 0.5, 0.5344], ["Si", 0.4989, 0.8349, 0.5353], ["Si", 0.4994, 0.3325, 0.5338], ["Si", 0.6668, 0.6671, 0.5339], ["Si", 0.8333, 0.0008, 0.534], ["Si", 0.6668, 0.1664, 0.535], ["Si", 0.8339, 0.5003, 0.534], ["Si", 0.0011, 0.8334, 0.5348], ["Si", 0.9987, 0.3329, 0.5348], ["C", 0.1667, 0.5, 0.5211], ["C", 0.3333, 0.8333, 0.5211], ["C", 0.1667, 1.0, 0.5211], ["C", 0.3333, 0.3333, 0.5211], ["C", 0.5, 0.6667, 0.5211], ["C", 0.5, 0.1667, 0.5211], ["C", 0.6667, 0.5, 0.5211], ["C", 0.8333, 0.8333, 0.5211], ["C", 0.6667, 1.0, 0.5211], ["C", 0.8333, 0.3333, 0.5211], ["C", 0.0, 0.6667, 0.5211], ["C", 0.0, 0.1667, 0.5211], ["Si", 0.1667, 0.5, 0.4804], ["Si", 0.3333, 0.8333, 0.4804], ["Si", 0.1667, 1.0, 0.4804], ["Si", 0.3333, 0.3333, 0.4804], ["Si", 0.5, 0.6667, 0.4804], ["Si", 0.5, 0.1667, 0.4804], ["Si", 0.6667, 0.5, 0.4804], ["Si", 0.8333, 0.8333, 0.4804], ["Si", 0.6667, 1.0, 0.4804], ["Si", 0.8333, 0.3333, 0.4804], ["Si", 0.0, 0.6667, 0.4804], ["Si", 0.0, 0.1667, 0.4804], ["C", 0.1667, 0.6667, 0.4669], ["C", 0.3333, 0.0, 0.4669], ["C", 0.1667, 0.1667, 0.4669], ["C", 0.3333, 0.5, 0.4669], ["C", 0.5, 0.8333, 0.4669], ["C", 0.5, 0.3333, 0.4669], ["C", 0.6667, 0.6667, 0.4669], ["C", 0.8333, 0.0, 0.4669], ["C", 0.6667, 0.1667, 0.4669], ["C", 0.8333, 0.5, 0.4669], ["C", 0.0, 0.8333, 0.4669], ["C", 0.0, 0.3333, 0.4669], ["Si", 0.1667, 0.6667, 0.4263], ["Si", 0.3333, 0.0, 0.4263], ["Si", 0.1667, 0.1667, 0.4263], ["Si", 0.3333, 0.5, 0.4263], ["Si", 0.5, 0.8333, 0.4263], ["Si", 0.5, 0.3333, 0.4263], ["Si", 0.6667, 0.6667, 0.4263], ["Si", 0.8333, 0.0, 0.4263], ["Si", 0.6667, 0.1667, 0.4263], ["Si", 0.8333, 0.5, 0.4263], ["Si", 0.0, 0.8333, 0.4263], ["Si", 0.0, 0.3333, 0.4263], ["C", 1.0, 0.5, 0.4129], ["C", 0.1667, 0.8333, 0.4129], ["C", 0.0, 0.0, 0.4129], ["C", 0.1667, 0.3333, 0.4129], ["C", 0.3333, 0.6667, 0.4129], ["C", 0.3333, 0.1667, 0.4129], ["C", 0.5, 0.5, 0.4129], ["C", 0.6667, 0.8333, 0.4129], ["C", 0.5, 1.0, 0.4129], ["C", 0.6667, 0.3333, 0.4129], ["C", 0.8333, 0.6667, 0.4129], ["C", 0.8333, 0.1667, 0.4129], ["Si", 1.0, 0.5, 0.3723], ["Si", 0.1667, 0.8333, 0.3723], ["Si", 0.0, 0.0, 0.3723], ["Si", 0.1667, 0.3333, 0.3723], ["Si", 0.3333, 0.6667, 0.3723], ["Si", 0.3333, 0.1667, 0.3723], ["Si", 0.5, 0.5, 0.3723], ["Si", 0.6667, 0.8333, 0.3723], ["Si", 0.5, 1.0, 0.3723], ["Si", 0.6667, 0.3333, 0.3723], ["Si", 0.8333, 0.6667, 0.3723], ["Si", 0.8333, 0.1667, 0.3723], ["C", 0.1667, 0.6667, 0.3587], ["C", 0.3333, 0.0, 0.3587], ["C", 0.1667, 0.1667, 0.3587], ["C", 0.3333, 0.5, 0.3587], ["C", 0.5, 0.8333, 0.3587], ["C", 0.5, 0.3333, 0.3587], ["C", 0.6667, 0.6667, 0.3587], ["C", 0.8333, 0.0, 0.3587], ["C", 0.6667, 0.1667, 0.3587], ["C", 0.8333, 0.5, 0.3587], ["C", 0.0, 0.8333, 0.3587], ["C", 0.0, 0.3333, 0.3587], ["H", 0.1667, 0.6667, 0.3357], ["H", 0.3333, 0.0, 0.3357], ["H", 0.1667, 0.1667, 0.3357], ["H", 0.3333, 0.5, 0.3357], ["H", 0.5, 0.8333, 0.3357], ["H", 0.5, 0.3333, 0.3357], ["H", 0.6667, 0.6667, 0.3357], ["H", 0.8333, 0.0, 0.3357], ["H", 0.6667, 0.1667, 0.3357], ["H", 0.8333, 0.5, 0.3357], ["H", 0.0, 0.8333, 0.3357], ["H", 0.0, 0.3333, 0.3357], ["Si", 0.0005, 0.4995, 0.0068], ["Si", 0.1682, 0.8331, 0.9981], ["Si", 0.0067, 0.005, 0.9982], ["Si", 0.1691, 0.3372, 0.0011], ["Si", 0.3366, 0.665, 0.0015], ["Si", 0.3335, 0.1685, 0.9967], ["Si", 0.4949, 0.4971, 0.0002], ["Si", 0.6722, 0.8258, 0.9969], ["Si", 0.4972, 0.9918, 0.9992], ["Si", 0.6617, 0.3296, 0.0039], ["Si", 0.8415, 0.6668, 0.0005], ["Si", 0.8272, 0.1672, 0.9983], ["C", 0.1679, 0.6672, 0.014], ["C", 0.334, 0.0003, 0.0122], ["C", 0.1688, 0.1694, 0.0131], ["C", 0.334, 0.5004, 0.0154], ["C", 0.5057, 0.8311, 0.0132], ["C", 0.4963, 0.3325, 0.0137], ["C", 0.6686, 0.6612, 0.0125], ["C", 0.8345, 0.001, 0.0103], ["C", 0.6624, 0.1611, 0.0139], ["C", 0.8327, 0.4972, 0.0151], ["C", 0.0036, 0.8371, 0.013], ["C", 0.9969, 0.3297, 0.0133], ["Si", 0.167, 0.6673, 0.0547], ["Si", 0.3332, 0.0006, 0.053], ["Si", 0.1676, 0.1668, 0.0535], ["Si", 0.3342, 0.5002, 0.0548], ["Si", 0.502, 0.8331, 0.0536], ["Si", 0.4978, 0.3325, 0.0541], ["Si", 0.6667, 0.6657, 0.0535], ["Si", 0.8331, 1.0, 0.0526], ["Si", 0.665, 0.1639, 0.0542], ["Si", 0.8333, 0.4999, 0.0554], ["Si", 0.0015, 0.8352, 0.0535], ["Si", 0.999, 0.3319, 0.0546], ["C", 0.1667, 0.5, 0.0675], ["C", 0.3333, 0.8333, 0.0675], ["C", 0.1667, 1.0, 0.0675], ["C", 0.3333, 0.3333, 0.0675], ["C", 0.5, 0.6667, 0.0675], ["C", 0.5, 0.1667, 0.0675], ["C", 0.6667, 0.5, 0.0675], ["C", 0.8333, 0.8333, 0.0675], ["C", 0.6667, 1.0, 0.0675], ["C", 0.8333, 0.3333, 0.0675], ["C", 0.0, 0.6667, 0.0675], ["C", 0.0, 0.1667, 0.0675], ["Si", 0.1667, 0.5, 0.1082], ["Si", 0.3333, 0.8333, 0.1082], ["Si", 0.1667, 1.0, 0.1082], ["Si", 0.3333, 0.3333, 0.1082], ["Si", 0.5, 0.6667, 0.1082], ["Si", 0.5, 0.1667, 0.1082], ["Si", 0.6667, 0.5, 0.1082], ["Si", 0.8333, 0.8333, 0.1082], ["Si", 0.6667, 1.0, 0.1082], ["Si", 0.8333, 0.3333, 0.1082], ["Si", 0.0, 0.6667, 0.1082], ["Si", 0.0, 0.1667, 0.1082], ["C", 0.1667, 0.6667, 0.1217], ["C", 0.3333, 0.0, 0.1217], ["C", 0.1667, 0.1667, 0.1217], ["C", 0.3333, 0.5, 0.1217], ["C", 0.5, 0.8333, 0.1217], ["C", 0.5, 0.3333, 0.1217], ["C", 0.6667, 0.6667, 0.1217], ["C", 0.8333, 0.0, 0.1217], ["C", 0.6667, 0.1667, 0.1217], ["C", 0.8333, 0.5, 0.1217], ["C", 0.0, 0.8333, 0.1217], ["C", 0.0, 0.3333, 0.1217], ["Si", 0.1667, 0.6667, 0.1622], ["Si", 0.3333, 0.0, 0.1622], ["Si", 0.1667, 0.1667, 0.1622], ["Si", 0.3333, 0.5, 0.1622], ["Si", 0.5, 0.8333, 0.1622], ["Si", 0.5, 0.3333, 0.1622], ["Si", 0.6667, 0.6667, 0.1622], ["Si", 0.8333, 0.0, 0.1622], ["Si", 0.6667, 0.1667, 0.1622], ["Si", 0.8333, 0.5, 0.1622], ["Si", 0.0, 0.8333, 0.1622], ["Si", 0.0, 0.3333, 0.1622], ["C", 1.0, 0.5, 0.1756], ["C", 0.1667, 0.8333, 0.1756], ["C", 0.0, 0.0, 0.1756], ["C", 0.1667, 0.3333, 0.1756], ["C", 0.3333, 0.6667, 0.1756], ["C", 0.3333, 0.1667, 0.1756], ["C", 0.5, 0.5, 0.1756], ["C", 0.6667, 0.8333, 0.1756], ["C", 0.5, 1.0, 0.1756], ["C", 0.6667, 0.3333, 0.1756], ["C", 0.8333, 0.6667, 0.1756], ["C", 0.8333, 0.1667, 0.1756], ["Si", 1.0, 0.5, 0.2163], ["Si", 0.1667, 0.8333, 0.2163], ["Si", 0.0, 0.0, 0.2163], ["Si", 0.1667, 0.3333, 0.2163], ["Si", 0.3333, 0.6667, 0.2163], ["Si", 0.3333, 0.1667, 0.2163], ["Si", 0.5, 0.5, 0.2163], ["Si", 0.6667, 0.8333, 0.2163], ["Si", 0.5, 1.0, 0.2163], ["Si", 0.6667, 0.3333, 0.2163], ["Si", 0.8333, 0.6667, 0.2163], ["Si", 0.8333, 0.1667, 0.2163], ["C", 0.1667, 0.6667, 0.2298], ["C", 0.3333, 0.0, 0.2298], ["C", 0.1667, 0.1667, 0.2298], ["C", 0.3333, 0.5, 0.2298], ["C", 0.5, 0.8333, 0.2298], ["C", 0.5, 0.3333, 0.2298], ["C", 0.6667, 0.6667, 0.2298], ["C", 0.8333, 0.0, 0.2298], ["C", 0.6667, 0.1667, 0.2298], ["C", 0.8333, 0.5, 0.2298], ["C", 0.0, 0.8333, 0.2298], ["C", 0.0, 0.3333, 0.2298], ["H", 0.1667, 0.6667, 0.2528], ["H", 0.3333, 0.0, 0.2528], ["H", 0.1667, 0.1667, 0.2528], ["H", 0.3333, 0.5, 0.2528], ["H", 0.5, 0.8333, 0.2528], ["H", 0.5, 0.3333, 0.2528], ["H", 0.6667, 0.6667, 0.2528], ["H", 0.8333, 0.0, 0.2528], ["H", 0.6667, 0.1667, 0.2528], ["H", 0.8333, 0.5, 0.2528], ["H", 0.0, 0.8333, 0.2528], ["H", 0.0, 0.3333, 0.2528], ["N", 0.9812, 0.5072, 0.6255], ["O", 0.4214, 0.7829, 0.6847], ["O", 0.6442, 0.5143, 0.8052], ["O", 0.6718, 0.7796, 0.827], ["O", 0.8119, 0.1916, 0.9635], ["O", 0.1118, 0.2976, 0.742], ["Si", 0.211, 0.987, 0.6932], ["O", 0.621, 0.2197, 0.9232], ["N", 0.7017, 0.389, 0.8745], ["O", 0.8802, 0.4448, 0.9393], ["Si", 0.7707, 0.966, 0.8321], ["N", 0.6841, 0.5547, 0.9311], ["Si", 0.0087, 0.9199, 0.8253], ["O", 0.1825, 0.0167, 0.8179], ["O", 0.6818, 0.1634, 0.7646], ["Si", 0.5724, 0.0726, 0.7392], ["Si", 0.3486, 0.6532, 0.6615], ["O", 0.6824, 0.8589, 0.6224], ["Si", 0.0933, 0.433, 0.8607], ["Si", 0.7293, 0.6583, 0.8264], ["Si", 0.1454, 0.8214, 0.927], ["O", 0.4998, 0.4118, 0.7084], ["O", 0.4725, 0.3129, 0.8397], ["O", 0.6452, 0.5677, 0.6663], ["O", 0.7158, 0.0454, 0.8097], ["O", 0.6222, 0.2417, 0.7172], ["O", 0.3081, 0.9742, 0.6677], ["N", 0.8596, 0.5331, 0.7164], ["O", 0.9831, 0.6784, 0.6688], ["Si", 0.2874, 0.6782, 0.7717], ["O", 0.1529, 0.1999, 0.9181], ["N", 0.1936, 0.8192, 0.9624], ["N", 0.3292, 0.1653, 0.6251], ["O", 0.1665, 0.9762, 0.9192], ["O", 0.4575, 0.4854, 0.9648], ["O", 0.1715, 0.5224, 0.8317], ["Si", 0.6756, 0.7182, 0.9313], ["Si", 0.3061, 0.6924, 0.8346], ["Si", 0.2686, 0.7108, 0.883], ["O", 0.8225, 0.968, 0.6699], ["N", 0.3329, 0.1844, 0.9599], ["O", 0.9276, 0.0519, 0.7199], ["Si", 0.3468, 0.8133, 0.9495], ["O", 0.3706, 0.7444, 0.8026], ["Si", 0.9924, 0.2251, 0.7179], ["O", 0.2027, 0.505, 0.7761], ["O", 0.3946, 0.7145, 0.7439], ["O", 0.2804, 0.471, 0.918], ["Si", 0.9233, 0.9488, 0.6944], ["Si", 0.8081, 0.3655, 0.709], ["O", 0.3874, 0.5313, 0.671], ["Si", 0.2469, 0.1292, 0.7904], ["O", 0.8712, 0.2714, 0.7232], ["Si", 0.4993, 0.7931, 0.7165], ["O", 0.2372, 0.7789, 0.8532], ["N", 0.9087, 0.7412, 0.8259], ["Si", 0.8539, 0.5856, 0.9359], ["N", 0.9456, 0.0286, 0.8299], ["Hf", 0.6142, 0.763, 0.8765], ["O", 0.1711, 0.5917, 0.6637], ["N", 0.2894, 0.8011, 0.9148], ["Si", 0.4131, 0.1044, 0.6453], ["Si", 0.5564, 0.4062, 0.868], ["O", 0.919, 0.3341, 0.8544], ["Si", 0.8307, 0.986, 0.6363], ["Si", 0.9607, 0.702, 0.7058], ["Si", 0.5616, 0.3364, 0.81], ["Si", 0.7496, 0.2818, 0.946], ["Si", 0.0845, 0.6617, 0.6448], ["N", 0.4021, 0.9889, 0.7424], ["O", 0.6313, 0.584, 0.8587], ["O", 0.8471, 0.1491, 0.6254], ["O", 0.4944, 0.0305, 0.6258], ["O", 0.8886, 0.664, 0.9678], ["O", 0.6185, 0.9641, 0.7222], ["O", 0.1788, 0.3714, 0.9671], ["N", 0.401, 0.6926, 0.8652], ["O", 0.6937, 0.8027, 0.9631], ["O", 0.5233, 0.6923, 0.9186], ["Hf", 0.0049, 0.3473, 0.6512], ["O", 0.4856, 0.9598, 0.9641], ["O", 0.3662, 0.6814, 0.6263], ["O", 0.5225, 0.238, 0.6681], ["O", 0.9881, 0.6984, 0.9165], ["O", 0.8311, 0.3549, 0.6732], ["O", 0.8639, 0.7837, 0.7038], ["O", 0.9454, 0.2794, 0.7879], ["O", 0.3198, 0.1418, 0.7087], ["O", 0.428, 0.2285, 0.7889], ["O", 0.8266, 0.6551, 0.6223], ["O", 0.5742, 0.6936, 0.7102], ["Si", 0.5297, 0.554, 0.69], ["O", 0.1203, 0.5494, 0.8861], ["Si", 0.7703, 0.199, 0.7943], ["Si", 0.1715, 0.0975, 0.9408], ["N", 0.7067, 0.2962, 0.8154], ["O", 0.0531, 0.2812, 0.6856], ["O", 0.1644, 0.8021, 0.6241], ["O", 0.1833, 0.0105, 0.7643], ["O", 0.1873, 0.2451, 0.7902], ["Si", 0.2564, 0.336, 0.8976], ["Hf", 0.5187, 0.3344, 0.932], ["Hf", 0.7673, 0.4958, 0.6515], ["O", 0.0342, 0.0196, 0.9636], ["O", 0.9727, 0.9921, 0.6225], ["O", 0.1827, 0.7466, 0.7664], ["O", 0.7022, 0.9649, 0.8634], ["N", 0.341, 0.6634, 0.9647], ["N", 0.1314, 0.8405, 0.7161], ["Si", 0.4844, 0.2567, 0.7013], ["O", 0.1485, 0.3461, 0.6241], ["N", 0.4251, 0.3508, 0.8946], ["Si", 0.229, 0.8986, 0.749], ["O", 0.7822, 0.8178, 0.9064], ["Si", 0.3212, 0.5072, 0.9506], ["Si", 0.7745, 0.3427, 0.8496], ["Si", 0.1099, 0.33, 0.7761], ["O", 0.1649, 0.3354, 0.87], ["O", 0.6561, 0.3256, 0.9693], ["O", 0.0808, 0.0068, 0.6798], ["O", 0.6687, 0.3494, 0.6215]]}, "definitions": "The barrier for holes is the channel's valence edge less the insulator's, and that for electrons is the insulator's conduction edge less the channel's. By our own rule, the glass's valence edge passes over one filled level for every 20 anions, which in oxides usually puts it 0.2 to 0.7 eV under the highest, and with nitrogen can put it further. Its conduction edge passes over up to as many empty levels that are spread over fewer than ten atoms.", "run_times": ["r²SCAN and HSE06 on the channel's crystal (8 atoms): 8 s on 16 vCPUs (Intel Xeon).", "melt, quench and vibrations of the glass with PET-MAD, 6 runs (113 atoms): 2,670 to 3,103 s each on 4 vCPUs (AMD EPYC).", "r²SCAN relaxation of the glass in the DFT code, 6 runs (113 atoms): 217 to 506 s each on 16 vCPUs (Intel Xeon).", "levels of the glass in the DFT code, once with HSE06 and twice with dielectric-dependent PBE0, 6 runs (113 atoms): 261 to 676 s each on 16 vCPUs (Intel Xeon).", "melt and quench of the insulator on the channel with PET-MAD, 10 runs (289 atoms): 1,515 to 3,102 s each on 16 vCPUs (AMD EPYC).", "r²SCAN relaxation of the stack in the DFT code, 10 runs (385 atoms): 220 to 1,001 s each on 16 vCPUs (Intel Xeon)."]}